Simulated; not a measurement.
{"material": "amorphous Hf₄₅Si₃₄Al₁₁Y₁₀ oxide", "nominal_atomic_percent": {"Al": 3.8, "Hf": 15.54, "O": 65.46, "Si": 11.74, "Y": 3.45}, "how_its_cells_were_made": "The learned potential PET-MAD-S 1.6 cooled 6 melts of about 101 atoms (starting temperature 4000 to 4500 K) at 89 to 99 K/ps, with its pressure corrected to DFT's, to 45% of their starting temperature, and then to 300 K in a few ps. VASP, in r²SCAN+rVV10 without spin, then relaxed each glass's atoms and volume at 0 K. Springs kept the hot anions from pairing. So fast a quench leaves more disorder than a real glass has, and the composition may really crystallise or unmix.", "cell": "Number 6 of 6. One cell's values scatter about the glass's.", "atoms_in_the_cell": {"Al": 4, "Hf": 15, "O": 64, "Si": 11, "Y": 4}, "structure": {"method": "A learned potential's quench, last relaxed in r²SCAN+rVV10 by our DFT code.", "cubic_cell_side_angstrom": 10.877, "positions_angstrom": {"Al": [[10.25, 5.26, 7.83], [1.31, 5.29, 5.51], [1.85, 1.04, 3.84], [9.11, 7.97, 7.7]], "Hf": [[7.05, 0.68, 6.02], [2.03, 7.47, 0.25], [9.27, 0.87, 3.35], [4.04, 4.68, 9.74], [4.89, 5.4, 5.5], [5.97, 8.55, 8.03], [1.86, 10.26, 9.4], [3.69, 10.5, 6.59], [0.92, 2.87, 9.26], [7.5, 5.62, 9.67], [0.82, 9.42, 5.67], [0.3, 7.4, 2.8], [2.58, 7.15, 7.5], [10.32, 2.42, 5.98], [6.14, 10.3, 2.82]], "O": [[10.79, 7.95, 0.68], [7.6, 2.21, 7.1], [0.74, 6.14, 4.13], [8.76, 2.47, 4.58], [10.82, 4.52, 9.25], [5.75, 4.77, 10.83], [9.24, 4.13, 6.83], [6.26, 7.05, 9.31], [0.77, 6.0, 7.08], [6.82, 4.43, 8.22], [3.33, 4.43, 2.19], [7.11, 5.29, 2.7], [10.45, 0.77, 1.83], [3.43, 0.54, 8.71], [2.31, 4.09, 10.67], [4.89, 3.95, 4.15], [1.64, 1.32, 10.55], [7.64, 8.4, 6.89], [10.45, 2.54, 0.13], [2.86, 9.48, 0.19], [6.22, 8.67, 1.23], [0.17, 10.24, 10.39], [5.41, 7.26, 6.19], [10.77, 9.05, 3.86], [2.15, 8.06, 5.8], [8.91, 6.29, 8.28], [6.55, 0.26, 0.92], [4.92, 2.67, 9.37], [10.16, 8.33, 6.37], [1.23, 2.95, 1.87], [2.13, 8.4, 2.21], [3.9, 8.78, 7.83], [2.75, 3.18, 8.34], [0.78, 3.65, 5.53], [5.27, 2.63, 2.06], [3.01, 5.5, 5.85], [3.09, 2.19, 3.7], [3.7, 6.43, 0.13], [3.93, 5.83, 8.2], [1.56, 10.14, 7.44], [1.26, 5.84, 1.41], [8.6, 9.55, 0.43], [6.81, 4.4, 5.68], [9.6, 8.6, 9.17], [8.13, 3.66, 10.54], [8.19, 10.16, 3.01], [4.77, 6.73, 3.86], [0.08, 1.89, 7.79], [0.17, 1.13, 4.46], [6.54, 9.74, 9.55], [1.74, 7.94, 9.22], [5.81, 10.38, 6.96], [8.29, 2.36, 1.89], [6.37, 1.0, 4.16], [2.31, 10.8, 5.09], [4.39, 9.4, 5.01], [7.9, 6.47, 0.63], [4.2, 10.13, 2.43], [9.16, 6.98, 2.97], [8.78, 10.8, 5.48], [1.9, 0.35, 2.12], [4.37, 1.66, 6.73], [6.51, 8.6, 4.01], [9.53, 4.65, 1.7]], "Si": [[2.78, 9.87, 1.8], [7.61, 3.83, 6.97], [9.17, 3.29, 0.84], [5.17, 8.06, 4.76], [9.97, 9.06, 10.63], [3.91, 2.02, 8.24], [1.93, 4.35, 1.37], [8.47, 5.86, 2.02], [4.05, 3.2, 2.99], [0.74, 1.54, 1.05], [7.0, 9.69, 0.2]], "Y": [[6.33, 2.41, 0.18], [8.64, 8.65, 4.68], [6.97, 3.3, 3.64], [5.56, 6.54, 1.44]]}}, "density": {"method": "The volume that VASP's r²SCAN+rVV10 gave after the learned potential's quench.", "known_error": "It was 4% from the measured density (root mean square) in 45 oxide glasses and dense films.", "g_per_cm3": 5.77}, "thermal_conductivity": {"method": "Calculated by the harmonic theory of Allen and Feldman, in r²SCAN+rVV10 without spin, by our plane-wave PAW DFT code. That relaxed the cell's atoms again at its volume, to 0.003 eV/Å, and found its force constants by perturbation theory, at 500 eV and Γ. They were interpolated to 4×4×4 wavevectors, with the long-ranged forces of the Born charges. A mode's diffusivity sums its couplings to the others by the heat flux, and we gave that sum's delta function a Gaussian's standard deviation of 1.3 meV, which is four spacings of the lower half of the modes. The modes have Bose–Einstein statistics, and the structure is frozen at every temperature. Anharmonicity, the long free paths of sound waves, any electrons' heat and a film's interfaces are left out.", "known_error": "It usually reads low, and it failed its check on films. For about 55 bulk oxide glasses at room temperature, it gave a median 0.8 of the measured value, and 0.65 to 1.1 for eight in ten. About a quarter of those were measured as diffusivities, which we multiplied by our own heat capacities. For 19 oxide and nitride films the median was 0.8 too, but that range was 0.5 to 1.6, and it predicted the changes between one laboratory's films no better than assuming none. In–Zn and In–Ga–Zn oxides read 0.45 to 0.75, and no oxide of Hf or Zr could be checked. Other temperatures are nearly unchecked, and the cold values can be much lower still, as Si₃N₄'s was at 100 K.", "cautions": ["Some of these results are doubtful; see the notes after them."], "at_300_k_w_per_m_k": 0.696, "along_x_y_and_z_at_300_k_w_per_m_k": [0.726, 0.664, 0.699], "by_temperature_w_per_m_k": {"100 K": 0.379, "150 K": 0.501, "200 K": 0.588, "250 K": 0.65, "300 K": 0.696, "400 K": 0.757, "500 K": 0.793, "600 K": 0.816}, "notes_on_the_results": {"cautions": ["In this cell, some interpolated modes away from Γ are imaginary, and are left out."]}}, "dielectric_response": {"method": "Perturbation theory in r²SCAN+rVV10 by our DFT code, on a shifted 2×2×2 mesh, with the ions' part from the harmonic modes at Γ. One soft mode can dominate that part in a cell.", "known_error": "These weren't themselves checked against measurements. In 356 oxide cells both constants were a median 2% above those of a method in VASP, whose static constant erred by about 25% against measured oxides. That one was 1.6 to 1.8 times too high for five of nine films with much La or Zr, and only 0.4 to 0.6 of the four highest measured constants, those of Nb₂O₅, SrTa₂O₆, LaLuO₃ and a bismuth borate.", "electronic_dielectric_constant": 3.3, "static_dielectric_constant": 12.5, "mean_born_charges_e": {"Al": 2.93, "Hf": 4.63, "O": -2.09, "Si": 3.45, "Y": 3.74}}, "run_times": ["r²SCAN+rVV10 relaxation, perturbation theory with a field and Allen–Feldman sums in our DFT code (98 atoms): 618 s on 16 vCPUs (AMD EPYC)."]}